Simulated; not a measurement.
{"formula": "MgTi2Ir5B2", "space_group": "P4/mbm", "property": "electric field gradients and quadrupole couplings", "method": {"name": "r²SCAN", "program": "dft", "known_error": "These runs use the DFT code's usual PAW data, as the ground state did."}, "notes": ["The gradients are for atoms at rest. Vzz is the tensor's principal value of largest size. A coupling is the size of eQVzz/h, for the isotope's tabulated quadrupole moment Q (Stone, IAEA, INDC(NDS)-0833, 2021). A site's number counts its element's sites in the structure's order.", "Spin–orbit coupling is left out, which can move the gradients at and beside Ir. In our tests it moved some heavy elements' by next to nothing, and Bi's in Bi₂Se₃ by over half."], "caution": "Some of these results are doubtful; see the notes after them.", "structure": {"cell": {"a": 9.335, "c": 2.972}, "sites": [["Mg", "2a", 0, 0, 0], ["Ti", "4g", 0.1773, 0.6773, 0], ["Ir", "2c", 0, 0.5, 0.5], ["Ir", "8j", 0.0711, 0.2181, 0.5], ["B", "4g", 0.3748, 0.8748, 0]], "relaxed_in": "r²SCAN", "starting_structure": "a calculated one from the Alexandria database"}, "values": {"sites": {"Mg": {"Vzz_1e21_V_per_m2": -0.02}, "Ti": {"Vzz_1e21_V_per_m2": -3.16, "asymmetry": 0.76, "isotope": "49Ti", "quadrupole_coupling_size_MHz": 18.9, "highest_NQR_line_MHz": 3.8}, "Ir1": {"Vzz_1e21_V_per_m2": 15.4, "asymmetry": 0.57, "Vzz_axis": "along c", "isotope": "191Ir", "quadrupole_coupling_size_MHz": 305, "highest_NQR_line_MHz": 160}, "Ir2": {"Vzz_1e21_V_per_m2": 4.7, "asymmetry": 0.93, "isotope": "191Ir", "quadrupole_coupling_size_MHz": 92.7, "highest_NQR_line_MHz": 52.6}, "B": {"Vzz_1e21_V_per_m2": 0.34, "asymmetry": 0.56, "isotope": "11B", "quadrupole_coupling_size_MHz": 0.336, "highest_NQR_line_MHz": 0.176}}}, "ground_state": {"method": "r²SCAN", "program": "dft", "energy_above_hull_meV_per_atom": 76, "magnetic_order": "antiferromagnetic", "kind_of_order_is_decided_in_this_method": false}, "notes_on_the_results": {"notes": ["At Ir2, a coarser mesh of k-points changes the gradient by 7%.", "By Löwdin's projections in the DFT code, Ir1's d orbitals hold 7.87 electrons, and dxy + dx²−y² − (dxz + dyz)/2 − dz² is +0.03, with z along the axis of Vzz; Ir2's d orbitals hold 8.04 electrons, and dxy + dx²−y² − (dxz + dyz)/2 − dz² is +0.04, with z along the axis of Vzz. These counts move charge from anions to cations, so they compare only between sites with like neighbours, and to about 0.03 electron. A positive imbalance makes Vzz more positive, but uneven p orbitals, which aren't counted, often outweigh it.", "The gradient at Ir1 and Ir2 is less sure than the known error says.", "At Mg, Ti and B, a coarser mesh of k-points may change the gradient by up to a quarter, or by 0.04 × 10²¹ V/m² where it is small.", "At Mg the asymmetry comes out as 0.00, and 25Mg's coupling and highest NQR line as 0.08 and 0.024 MHz. Only Vzz is given as a value, and it shows only that the gradient is near zero, since in a metal so small a one may be mostly the k-mesh's noise.", "The gradients are those of the magnetic state, whose order, uneven filling of the orbitals or slight distortion can give a site a gradient or an asymmetry that the structure's symmetry forbids. Where it makes a site's atoms differ, the largest is given. Vzz runs from ±4.53 to 4.70 at Ir2. An NQR line leaves out the hyperfine field of that order, which would split it.", "Where the asymmetry is near 1, Vzz's sign and axis say little.", "The remaining notes are on the crystal's structure and ground state.", "The magnetic order is undecided, since the lowest states are too close to rank with confidence. DFT often gives a metal weak moments that the real one lacks, so this one's may not be real."]}, "run_times": {"this_property": ["r²SCAN single point with electric field gradients (40 atoms, 198 k-points, spin-polarised): 2.2 min on 16 vCPUs (Intel Xeon).", "r²SCAN single point with electric field gradients on a coarser k-mesh as a check (40 atoms, 112 k-points, spin-polarised): 92 s on 16 vCPUs (Intel Xeon).", "r²SCAN single point (40 atoms, 176 k-points, spin-polarised): 4.9 min on 16 vCPUs (Intel Xeon).", "Together these used 2.3 vCPU-hours."]}}